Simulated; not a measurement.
{"series": "Permittivity and gap: rutile TiO₂ with 2 Al for Ti and 1 O vacancy in 8 formula units, in the lowest arrangement found, as a (hkl) film at −2% biaxial strain", "what_changes": "the film's plane", "about": "These values are gathered from the members' own records, and the series may have further members that aren't given here. A pair of members is compared in the methods that have both. The methods disagree on it if two put it in opposite orders, each by more than any stated margin, and it's otherwise too close to tell if one is within that margin. Signs are counted likewise. A percentage is null where the mean size is within the margin. Agreement between methods doesn't show that they're right.", "quantities": [{"quantity": "1000 over the static permittivity normal to the film", "methods_and_checks": ["DFT in VASP at 0 K, in small ordered cells, from structures that the learned potential PET-MAD proposed. Each functional has its own relaxations. A ferroelectric cell's permittivity is that of one frozen domain. So a dopant or strain that makes it more polar can lower it here, and yet raise it at room temperature, by bringing the Curie point nearer. No such permittivity has a check against measurements. Of the checks against measurements that bear on such cells, r²SCAN+rVV10 passed 1 and missed 4, as the members' records say. It missed the check of changes with doping and alloying. A doped cell is one arrangement in one shape of cell, either of which can decide the sign of a change. Undoped rutile TiO₂ is much too soft here. Its permittivity in r²SCAN+rVV10 is about 270 along a and 440 along c, against a measured 90 and 167 at room temperature, and 115 and 251 at 4 K (Samara and Peercy). So it probably turns polar too readily with strain or dopants. In PBEsol even the stress-free crystal distorts, by its vibration at (½, ½, ¼), which the real one doesn't."], "members": [{"member": "(001)", "note": "As the cell repeats, its added Al atoms form endless sheets of sites under 4.7 Å apart. By formal charges, its ions' shifts give a polarisation in µC/cm² of 11 in r²SCAN+rVV10, 12.3 in PBEsol and 10.4 in the LDA.", "r²SCAN+rVV10": 15.9, "PBEsol": 13.9, "LDA": 15.9}, {"member": "(100)", "note": "As the cell repeats, its added Al atoms form endless sheets of sites under 4.7 Å apart. By formal charges, its ions' shifts give a polarisation in µC/cm² of 10.9 in r²SCAN+rVV10, 12.2 in PBEsol and 9.9 in the LDA.", "r²SCAN+rVV10": 31.7, "PBEsol": 32.5, "LDA": 29.1}, {"member": "(101)", "note": "As the cell repeats, its added Al atoms form endless sheets of sites under 4.7 Å apart. By formal charges, its ions' shifts give a polarisation in µC/cm² of 10.3 in r²SCAN+rVV10, 11.6 in PBEsol and 9.7 in the LDA.", "r²SCAN+rVV10": 17.5, "PBEsol": 15.6, "LDA": 17.5}, {"member": "(110)", "note": "As the cell repeats, its added Al atoms form endless sheets of sites under 4.7 Å apart. By formal charges, its ions' shifts give a polarisation in µC/cm² of 17 in r²SCAN+rVV10, 18.5 in PBEsol and 16.2 in the LDA.", "r²SCAN+rVV10": 42.2, "PBEsol": 44.3, "LDA": 39.9}], "agreement": {"margin": 0.5, "all methods": {"on_each_member's_sign": {"agree": 4, "disagree": 0}, "on_each_pair's_order": {"agree": 6, "disagree": 0}}, "PBEsol against r²SCAN+rVV10": {"on_each_member's_sign": {"agree": 4, "disagree": 0}, "on_each_pair's_order": {"agree": 6, "disagree": 0}, "mean_difference": -0.25, "mean_absolute_difference_as_percent_of_the_mean_size": 6.3, "mean_absolute_difference_in_changes_between_members_as_percent_of_their_mean_size": 16.1}, "LDA against r²SCAN+rVV10": {"on_each_member's_sign": {"agree": 4, "disagree": 0}, "on_each_pair's_order": {"agree": 6, "disagree": 0}, "mean_difference": -1.23, "mean_absolute_difference_as_percent_of_the_mean_size": 4.6, "mean_absolute_difference_in_changes_between_members_as_percent_of_their_mean_size": 10.8}}}, {"quantity": "1000 over the mean static permittivity", "methods_and_checks": ["DFT in VASP at 0 K, in small ordered cells, from structures that the learned potential PET-MAD proposed. Each functional has its own relaxations. A ferroelectric cell's permittivity is that of one frozen domain. So a dopant or strain that makes it more polar can lower it here, and yet raise it at room temperature, by bringing the Curie point nearer. No such permittivity has a check against measurements. Of the checks against measurements that bear on such cells, r²SCAN+rVV10 passed 1 and missed 4, as the members' records say. It missed the check of changes with doping and alloying. A doped cell is one arrangement in one shape of cell, either of which can decide the sign of a change. Undoped rutile TiO₂ is much too soft here. Its permittivity in r²SCAN+rVV10 is about 270 along a and 440 along c, against a measured 90 and 167 at room temperature, and 115 and 251 at 4 K (Samara and Peercy). So it probably turns polar too readily with strain or dopants. In PBEsol even the stress-free crystal distorts, by its vibration at (½, ½, ¼), which the real one doesn't."], "members": [{"member": "(001)", "note": "As the cell repeats, its added Al atoms form endless sheets of sites under 4.7 Å apart. By formal charges, its ions' shifts give a polarisation in µC/cm² of 11 in r²SCAN+rVV10, 12.3 in PBEsol and 10.4 in the LDA.", "r²SCAN+rVV10": 23.5, "PBEsol": 22.2, "LDA": 22.7}, {"member": "(100)", "note": "As the cell repeats, its added Al atoms form endless sheets of sites under 4.7 Å apart. By formal charges, its ions' shifts give a polarisation in µC/cm² of 10.9 in r²SCAN+rVV10, 12.2 in PBEsol and 9.9 in the LDA.", "r²SCAN+rVV10": 26.4, "PBEsol": 25.2, "LDA": 25.2}, {"member": "(101)", "note": "As the cell repeats, its added Al atoms form endless sheets of sites under 4.7 Å apart. By formal charges, its ions' shifts give a polarisation in µC/cm² of 10.3 in r²SCAN+rVV10, 11.6 in PBEsol and 9.7 in the LDA.", "r²SCAN+rVV10": 24.3, "PBEsol": 22.9, "LDA": 23.7}, {"member": "(110)", "note": "As the cell repeats, its added Al atoms form endless sheets of sites under 4.7 Å apart. By formal charges, its ions' shifts give a polarisation in µC/cm² of 17 in r²SCAN+rVV10, 18.5 in PBEsol and 16.2 in the LDA.", "r²SCAN+rVV10": 37.5, "PBEsol": 36.8, "LDA": 36.9}], "agreement": {"margin": 0.5, "all methods": {"on_each_member's_sign": {"agree": 4, "disagree": 0}, "on_each_pair's_order": {"agree": 6, "disagree": 0}}, "PBEsol against r²SCAN+rVV10": {"on_each_member's_sign": {"agree": 4, "disagree": 0}, "on_each_pair's_order": {"agree": 6, "disagree": 0}, "mean_difference": -1.15, "mean_absolute_difference_as_percent_of_the_mean_size": 4.1, "mean_absolute_difference_in_changes_between_members_as_percent_of_their_mean_size": 5.0}, "LDA against r²SCAN+rVV10": {"on_each_member's_sign": {"agree": 4, "disagree": 0}, "on_each_pair's_order": {"agree": 6, "disagree": 0}, "mean_difference": -0.8, "mean_absolute_difference_as_percent_of_the_mean_size": 2.9, "mean_absolute_difference_in_changes_between_members_as_percent_of_their_mean_size": 4.5}}}, {"quantity": "the permittivity between fields of ±1 MV/cm normal to the film", "methods_and_checks": ["DFT in VASP at 0 K, in small ordered cells, from structures that the learned potential PET-MAD proposed. Each functional has its own relaxations. Of the checks against measurements that bear on such cells, r²SCAN+rVV10 passed none and missed 1, as the members' records say. A doped cell is one arrangement in one shape of cell, either of which can decide the sign of a change."], "members": [{"member": "(001)", "note": "As the cell repeats, its added Al atoms form endless sheets of sites under 4.7 Å apart.", "r²SCAN+rVV10": 62.0, "PBEsol": 70.7, "LDA": 62.2}, {"member": "(100)", "note": "As the cell repeats, its added Al atoms form endless sheets of sites under 4.7 Å apart.", "r²SCAN+rVV10": 31.8, "PBEsol": 30.8, "LDA": 35.1}, {"member": "(101)", "note": "As the cell repeats, its added Al atoms form endless sheets of sites under 4.7 Å apart.", "r²SCAN+rVV10": 56.8, "PBEsol": 63.5, "LDA": 56.7}, {"member": "(110)", "note": "As the cell repeats, its added Al atoms form endless sheets of sites under 4.7 Å apart.", "r²SCAN+rVV10": 23.7, "PBEsol": 22.5, "LDA": 25.0}], "agreement": {"margin": 1.9, "all methods": {"on_each_member's_sign": {"agree": 4, "disagree": 0}, "on_each_pair's_order": {"agree": 6, "disagree": 0}}, "PBEsol against r²SCAN+rVV10": {"on_each_member's_sign": {"agree": 4, "disagree": 0}, "on_each_pair's_order": {"agree": 6, "disagree": 0}, "mean_difference": 3.3, "mean_absolute_difference_as_percent_of_the_mean_size": 10.1, "mean_absolute_difference_in_changes_between_members_as_percent_of_their_mean_size": 26.7}, "LDA against r²SCAN+rVV10": {"on_each_member's_sign": {"agree": 4, "disagree": 0}, "on_each_pair's_order": {"agree": 6, "disagree": 0}, "mean_difference": 1.18, "mean_absolute_difference_as_percent_of_the_mean_size": 2.8, "mean_absolute_difference_in_changes_between_members_as_percent_of_their_mean_size": 8.1}}}, {"quantity": "the gap, in eV", "methods_and_checks": ["DFT in VASP at 0 K, in small ordered cells, from structures that the learned potential PET-MAD proposed. Each functional has its own relaxations, but for the hybrids and any G₀W₀, which are on the r²SCAN+rVV10 structures. Of the checks against measurements that bear on such cells, HSE06 passed 1 and missed none, as the members' records say. A doped cell is one arrangement in one shape of cell, either of which can decide the sign of a change."], "members": [{"member": "(001)", "note": "As the cell repeats, its added Al atoms form endless sheets of sites under 4.7 Å apart.", "r²SCAN+rVV10": 2.62, "PBEsol": 2.21, "LDA": 2.19, "HSE06": 3.88, "dielectric-dependent hybrid": 3.82}, {"member": "(100)", "note": "As the cell repeats, its added Al atoms form endless sheets of sites under 4.7 Å apart.", "r²SCAN+rVV10": 2.6, "PBEsol": 2.2, "LDA": 2.18, "HSE06": 3.83, "dielectric-dependent hybrid": 3.82}, {"member": "(101)", "note": "As the cell repeats, its added Al atoms form endless sheets of sites under 4.7 Å apart.", "r²SCAN+rVV10": 2.62, "PBEsol": 2.21, "LDA": 2.19, "HSE06": 3.87, "dielectric-dependent hybrid": 3.81}, {"member": "(110)", "note": "As the cell repeats, its added Al atoms form endless sheets of sites under 4.7 Å apart.", "r²SCAN+rVV10": 2.59, "PBEsol": 2.19, "LDA": 2.15, "HSE06": 3.83, "dielectric-dependent hybrid": 3.86}], "agreement": {"margin": 0.02, "all methods": {"on_each_member's_sign": {"agree": 4, "disagree": 0}, "on_each_pair's_order": {"agree": 0, "disagree": 3, "too_close_to_tell": 3}}, "PBEsol against r²SCAN+rVV10": {"on_each_member's_sign": {"agree": 4, "disagree": 0}, "on_each_pair's_order": {"agree": 0, "disagree": 0, "too_close_to_tell": 6}, "mean_difference": -0.405, "mean_absolute_difference_as_percent_of_the_mean_size": 15.5, "mean_absolute_difference_in_changes_between_members_as_percent_of_their_mean_size": null}, "LDA against r²SCAN+rVV10": {"on_each_member's_sign": {"agree": 4, "disagree": 0}, "on_each_pair's_order": {"agree": 2, "disagree": 0, "too_close_to_tell": 4}, "mean_difference": -0.43, "mean_absolute_difference_as_percent_of_the_mean_size": 16.5, "mean_absolute_difference_in_changes_between_members_as_percent_of_their_mean_size": null}, "HSE06 against r²SCAN+rVV10": {"on_each_member's_sign": {"agree": 4, "disagree": 0}, "on_each_pair's_order": {"agree": 2, "disagree": 0, "too_close_to_tell": 4}, "mean_difference": 1.25, "mean_absolute_difference_as_percent_of_the_mean_size": 47.7, "mean_absolute_difference_in_changes_between_members_as_percent_of_their_mean_size": null}, "dielectric-dependent hybrid against r²SCAN+rVV10": {"on_each_member's_sign": {"agree": 4, "disagree": 0}, "on_each_pair's_order": {"agree": 0, "disagree": 2, "too_close_to_tell": 4}, "mean_difference": 1.22, "mean_absolute_difference_as_percent_of_the_mean_size": 46.8, "mean_absolute_difference_in_changes_between_members_as_percent_of_their_mean_size": null}}}]}